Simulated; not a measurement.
{"title": "The resistivity that dilute N adds to LiAl", "method": "Plane-wave PAW DFT in our DFT code, at 570 eV with a Fermi–Dirac smearing of 0.1 eV. In a small cell of 64 sites, r²SCAN relaxed each defect from one or more shaken starts with no symmetry, and the lowest end was searched for lower electronic and magnetic states in each functional but LAK, which is run without spin, and only where r²SCAN finds no moment. A moment that gains under 0.01 eV is dropped. That form, and up to two within 0.2 eV of it, were then relaxed with their symmetry held in a large cell of 256 sites at the crystal's own lattice, which chose between them. The resistivity is that of a lone defect in the infinite metal, to all orders in the large cell's self-consistent potential (on 3×3×3 k-points), and is averaged over its equivalent sites and orientations. One at.% is one defect for each 100 of the crystal's atoms. At the Li site and the Al site, a separate search in that small cell began with the guest in holes beside the empty site, or in the place of an unlike neighbour that had moved onto it. A few of its lowest new ends were further starts, and were ranked in the large cell too. One is taken if it's lower by about 0.02 eV or more. At the Li site, a lower form of another sort, with the guest well off that site or a host atom off its own, is given separately, as a pair. Its gain is from the final runs, while the energies of the next lowest ends are the relaxations', so the two can differ. PBEsol, RPBE and LAK take the same structure, scaled to their own volume of the crystal. It's the cold, dilute limit, with no phonons, clusters or Kondo effect, and with no spin–orbit coupling unless that is named.", "our tests": "In our r²SCAN tests on about ten symmetric defects in six good metals, a denser mesh or a smearing of 0.04 eV changed the resistivity by at most 2%, and a cell of half the size by at most 4% (or 5% for one very weak scatterer). On 28 impurities' places, about twice as many fresh starts of the same kinds found nothing lower by more than about 0.01 eV, but other kinds of start often did. The functionals' spread is no bound on the error. Every guest between the sites also had a separate search, which began with it in a host atom's place. That found a lower form for about one in twelve, all in compounds, and their records give that form or tell of it. About half of all the guests between the sites also had a wider search in VASP, which led to a form lower than ours for about 4% of them, so some of the rest probably have one too. Where H, B, C, N, O, F, P, S, Cl or Ar stands for a host atom, it was also searched from farther off that site. That found a lower form or pair at about one site in five, as their records say. Other guests had that search only in a few roomy hosts. About 600 of the searched sites also had a wider search in VASP, which led to a still lower form or pair at about 4% of them, so some of the rest probably have one too.", "lab check": "This method passed its lab check on elemental metals. The main method differed from the measured residual resistivities of 67 solutes and vacancies, in 12 elemental metals, by 30% on average, where our limit for passing is 35%. The 6 vacancies were off by a factor of 1.6 on average (5 too high), and the 12 solutes in cobalt by a factor of 1.6 on average (11 too low). The worst was a magnetic solute, too low by a factor of 4.9 in r²SCAN, but within a quarter in three other functionals. The main method differed from 6 less certain values, among them Ru's only two, by a factor of 2.3 on average. We found no measurement for Rh, Ir or a compound.", "host": {"formula": "LiAl", "structure": "B32", "space group": "Fd-3m (227)", "a, b and c in r²SCAN, Å": [6.344, 6.344, 6.344]}, "defects": [{"defect": "N between the sites", "the added resistivity in the dilute limit, in µΩ·cm per at.%, as a mean over directions": {"r²SCAN": 90.5, "PBEsol": 65.4, "RPBE": 63.7, "LAK": 123.0}, "the methods' range, as % of their mean": 69, "that resistivity from the small cell, in r²SCAN": {"relaxed": 89.4}, "the relaxed defect, in r²SCAN": {"nearest atoms' distances from it, Å (and those of their sites in the perfect crystal)": ["2 Al at 1.81 (1.52)", "2 Li at 2.00 (2.10)", "2 Li at 2.21 (2.71)"], "largest move of a host atom, Å": 0.5, "swelling of the crystal at a fixed number of sites, Å³, from the stress": 12.1}, "search": {"starts": 9, "of which ended in this form": 1, "next lowest ends, in r²SCAN": [{"eV higher, in the large cell": 0.02, "nearest atoms": {"Al": 2, "Li": 3}, "shortest distance, Å": 1.81}, {"eV higher, in the large cell": 0.07, "nearest atoms": {"Al": 3, "Li": 3}, "shortest distance, Å": 1.87}]}, "doubts": ["Some of these results are doubtful; see the notes after them."], "notes_on_the_results": {"doubts": ["Another form lies within 0.04 eV, and may be the real one."]}}, {"defect": "N beside a vacancy on the Li site", "the added resistivity in the dilute limit, in µΩ·cm per at.%, as a mean over directions": {"r²SCAN": 212.0, "PBEsol": 125.0, "RPBE": 127.0, "LAK": 322.0}, "the methods' range, as % of their mean": 100, "that resistivity from the small cell, in r²SCAN": {"relaxed": 200.0, "with the host's atoms left on their sites": 245.0}, "the relaxed defect, in r²SCAN": {"nearest atoms' distances from it, Å (and those of their sites in the perfect crystal)": ["1 Al at 1.86 (1.54)", "2 Al at 1.89 (2.24)", "2 Li at 2.01 (2.24)"], "largest move of a host atom, Å": 0.45, "distance from the site's middle, Å": 1.64, "swelling of the crystal at a fixed number of sites, Å³, from the stress": 0.1}, "search": {"starts": 6, "of which ended in this form": 4, "next lowest ends, in r²SCAN": [{"eV higher, in the small cell": 1.31, "nearest atoms": {"Al": 4, "Li": 1}, "shortest distance, Å": 1.92}]}, "doubts": ["Some of these results are doubtful; see the notes after them."], "notes_on_the_results": {"doubts": ["In r²SCAN it's only metastable, since the same atoms are 0.54 eV lower as a pair: N in a hole 2.8 Å from a vacancy on the Li site."]}}, {"defect": "N near the Al site, with its atom gone and one or more others displaced", "the added resistivity in the dilute limit, in µΩ·cm per at.%, as a mean over directions": {"r²SCAN": 236.0, "PBEsol": 138.0, "RPBE": 140.0, "LAK": 364.0}, "the methods' range, as % of their mean": 103, "that resistivity from the small cell, in r²SCAN": {"relaxed": 239.0}, "the relaxed defect, in r²SCAN": {"nearest atoms' distances from it, Å (and those of their sites in the perfect crystal)": ["1 Al at 1.84 (1.56)", "1 Al at 1.87 (2.12)", "1 Li at 1.97 (1.62)", "2 Li at 1.99 (2.25)", "1 Li at 2.04 (3.98)"], "largest move of a host atom, Å": 3.24, "distance from the site's middle, Å": 2.36, "its distance from the nearest site, which is Al's, Å": 1.56, "host atoms that moved over 1 Å": ["Li by 3.24 Å, to 0.33 Å from the nearest site, which is Al's"], "swelling of the crystal at a fixed number of sites, Å³, from the stress": 1.3}, "search": {"starts": 7, "of which ended in this form": 1, "next lowest ends, in r²SCAN": [{"eV higher, in the large cell": 0.27, "nearest atoms": {"Al": 2, "Li": 4}, "shortest distance, Å": 1.88}, {"eV higher, in the small cell": 0.81, "nearest atoms": {"Al": 1, "Li": 6}, "shortest distance, Å": 1.82}, {"eV higher, in the small cell": 0.84, "nearest atoms": {"Al": 2, "Li": 3}, "shortest distance, Å": 1.85}]}, "doubts": ["Some of these results are doubtful; see the notes after them."], "notes_on_the_results": {"doubts": ["Its r²SCAN energy of formation is about 0.4 eV lower than in the small cell, and so may not have converged.", "In LAK the program warns that the defect's disturbance fills the supercell."]}}], "lower pairs": [{"defect": "N in a hole 2.8 Å from a vacancy on the Li site", "the added resistivity in the dilute limit, in µΩ·cm per at.%, as a mean over directions": {"r²SCAN": 64.1, "PBEsol": 48.5, "RPBE": 47.5, "LAK": 88.7}, "the methods' range, as % of their mean": 66, "its energy less that of N beside a vacancy on the Li site, which has the same atoms, eV": {"r²SCAN": -0.54, "PBEsol": -0.31, "RPBE": -0.39}, "that resistivity from the small cell, in r²SCAN": {"relaxed": 64.4}, "the relaxed defect, in r²SCAN": {"nearest atoms' distances from it, Å (and those of their sites in the perfect crystal)": ["2 Al at 1.81 (1.39)", "1 Li at 2.15 (2.42)", "2 Li at 2.15 (2.74)", "2 Li at 2.17 (2.53)"], "largest move of a host atom, Å": 0.93, "distance from the site's middle, Å": 2.84, "swelling of the crystal at a fixed number of sites, Å³, from the stress": 8.2}, "search": {"starts": 7, "of which ended in this form": 1, "next lowest ends, in r²SCAN": [{"eV higher, in the large cell": 0.5, "nearest atoms": {"Al": 3, "Li": 2}, "shortest distance, Å": 1.86}]}, "doubts": ["Some of these results are doubtful; see the notes after them."], "notes_on_the_results": {"doubts": ["A host atom has moved 0.93 Å from its site, so the method is less reliable for it.", "Its r²SCAN energy of formation is about 0.4 eV lower than in the small cell, and so may not have converged.", "In LAK the program warns that the defect's disturbance fills the supercell."]}}], "series": ["The resistivity of N between the sites in conductors for wiring", "The resistivity of foreign atoms between the sites of LiAl", "The resistivity of N in place of an atom in conductors for wiring", "The resistivity of foreign atoms on the Li site of LiAl", "The resistivity of N paired with a vacancy or a displaced atom in conductors for wiring"], "structures, in r²SCAN": {"crystal": {"primitive vectors, Å": [[0.0, 3.1721, 3.1721], [3.1721, 0.0, 3.1721], [3.1721, 3.1721, 0.0]], "atoms, Å": ["Li 1.5861 1.5861 1.5861", "Li 0 0 0", "Al 4.7582 4.7582 4.7582", "Al 3.1721 3.1721 3.1721"], "supercell, in primitive vectors": [[4, 0, 0], [0, 4, 0], [0, 0, 4]]}, "N between the sites": {"place in the crystal, Å": [3.501, 2.379, 1.915], "nearest atoms, from there": ["N 0 0 0", "Al -0.586 0.909 1.457", "Al 1.457 -0.909 -0.586", "Li -1.824 -0.713 -0.405", "Li -0.405 0.713 -1.824", "Li 1.071 1.92 -0.269", "Li -0.269 -1.92 1.071", "Al -2.054 2.485 -0.24", "Al -0.24 -2.485 -2.054", "Li 1.268 -0.737 2.955", "Li 2.955 0.737 1.268", "Al -1.987 -0.793 2.966", "Al 2.966 0.793 -1.987", "Li -3.522 0.778 1.3", "Li 1.3 -0.778 -3.522", "Al 1.262 2.33 2.848", "Al 2.848 -2.33 1.262", "Al -3.499 0.815 -1.893", "Al -1.893 -0.815 -3.499", "Li -0.306 3.911 1.262", "Li 1.262 -3.911 -0.306", "Al -0.319 3.908 -1.828", "Al -1.828 -3.908 -0.319", "Li -2.093 2.511 2.871", "Li 2.871 -2.511 -2.093", "Al -3.47 -2.331 1.239", "Al 1.239 2.331 -3.47"]}, "N beside a vacancy on the Li site": {"place in the crystal, Å": [1.586, 1.586, 1.586], "nearest atoms, from there": ["N 0 1.636 0", "Al 1.317 1.344 1.317", "Al -1.317 1.344 -1.317", "Li 1.412 1.419 -1.412", "Li -1.412 1.419 1.412", "Li -1.472 -1.544 -1.472", "Li 1.472 -1.544 1.472", "Al -1.559 -1.588 1.559", "Al 1.559 -1.588 -1.559", "Al -0.007 -0.044 3.232", "Al -3.232 -0.044 0.007", "Al 3.232 -0.044 -0.007", "Al 0.007 -0.044 -3.232", "Al 0 -3.235 0", "Al 0 3.497 0", "Li 3.057 0.036 3.057", "Li -3.057 0.036 -3.057", "Li -3.132 0.001 3.132", "Li 3.132 0.001 -3.132", "Li 3.125 3.177 0.042", "Li -0.042 3.177 -3.125", "Li 0.042 3.177 3.125", "Li -3.125 3.177 -0.042", "Li -3.171 -3.167 0.004", "Li -0.004 -3.167 3.171", "Li 0.004 -3.167 -3.171", "Li 3.171 -3.167 -0.004"]}, "N near the Al site, with its atom gone and one or more others displaced": {"place of the site that lost its atom, Å": [4.758, 4.758, 4.758], "nearest atoms, from there": ["Li -0.052 0.227 0.227", "N -0.031 1.672 1.672", "Li 1.695 -1.217 -1.217", "Li 1.848 1.243 1.243", "Al -1.589 -1.529 -1.529", "Li -1.595 1.547 -1.59", "Li -1.595 -1.59 1.547", "Al 1.657 1.603 -1.621", "Al 1.657 -1.621 1.603", "Al -1.865 1.608 1.608", "Li 0.124 2.977 0.172", "Li 0.124 0.172 2.977", "Li 0.052 0.006 -3.129", "Li 0.052 -3.129 0.006", "Li -3.281 -0.046 -0.046", "Al 0.234 2.98 2.98", "Al 0.036 -3.095 -3.095", "Al 0.023 -3.156 3.149", "Al 0.023 3.149 -3.156", "Al -3.179 -3.161 -0.014", "Al -3.179 -0.014 -3.161", "Al 3.16 0.008 -3.212", "Al 3.16 -3.212 0.008", "Al -3.214 -0.021 3.178", "Al -3.214 3.178 -0.021", "Al 3.195 3.229 -0.012", "Al 3.195 -0.012 3.229"]}, "N in a hole 2.8 Å from a vacancy on the Li site": {"place of the site that lost its atom, Å": [1.586, 1.586, 1.586], "nearest atoms, from there": ["Li -1.293 -0.847 -1.096", "Li -1.293 1.096 0.847", "Li 1.419 -1.44 1.44", "Li 1.487 1.503 -1.503", "Al 1.559 1.554 1.518", "Al 1.559 -1.518 -1.554", "Al -1.611 -1.645 1.645", "N -2.556 0.879 -0.879", "Al -1.352 1.831 -1.831", "Al -0.047 0.029 3.173", "Al -0.047 -3.173 -0.029", "Al 3.217 0.009 -0.009", "Al 0.086 3.286 -0.043", "Al 0.086 0.043 -3.286", "Al -3.485 -0.218 0.218", "Li -3.036 -0.009 -2.798", "Li -3.036 2.798 0.009", "Li -0.088 3.068 3.052", "Li -0.088 -3.052 -3.068", "Li -3.133 -3.112 -0.036", "Li -3.133 0.036 3.112", "Li 3.151 0.004 3.13", "Li 3.151 -3.13 -0.004", "Li 3.145 3.175 -0.02", "Li 3.145 0.02 -3.175", "Li 0.02 -3.169 3.169", "Li 0.123 3.319 -3.319", "Li -4.488 1.542 -1.542"]}}, "run_times": ["r²SCAN relaxation of the perfect crystal in our DFT code (4 atoms): 9 s on 8 vCPUs (AMD EPYC).", "r²SCAN relaxations from several starts, without symmetry, in our DFT code, 5 runs (64 to 65 atoms): 96 to 1,222 s each on 16 vCPUs (AMD EPYC, AMD EPYC 9755).", "r²SCAN relaxation in our DFT code, 7 runs (256 to 257 atoms): 255 to 507 s each on 16 vCPUs (AMD EPYC 9755, AMD EPYC 9R45, Intel Xeon, Intel Xeon 6975P-C).", "r²SCAN search for lower electronic states in our DFT code, 4 runs (64 to 65 atoms): 129 to 271 s each on 16 vCPUs (AMD EPYC, Intel Xeon, Intel Xeon 6975P-C).", "PBEsol stresses of the perfect crystal, for its volume, in our DFT code (4 atoms): 9 s on 8 vCPUs (AMD EPYC).", "PBEsol search for lower electronic states in our DFT code, 4 runs (64 to 65 atoms): 59 to 327 s each on 16 vCPUs (AMD EPYC, Intel Xeon).", "RPBE stresses of the perfect crystal, for its volume, in our DFT code (4 atoms): 9 s on 8 vCPUs (AMD EPYC).", "RPBE search for lower electronic states in our DFT code, 4 runs (64 to 65 atoms): 86 to 116 s each on 16 vCPUs (AMD EPYC, Intel Xeon 6975P-C).", "r²SCAN residual resistivity in our DFT code, 9 runs (64 to 257 atoms): 96 to 815 s each on 16 vCPUs (AMD EPYC, AMD EPYC 9755, AMD EPYC 9R45, Intel Xeon).", "PBEsol residual resistivity in our DFT code, 4 runs (256 to 257 atoms): 274 to 696 s each on 16 vCPUs (AMD EPYC, Intel Xeon).", "RPBE residual resistivity in our DFT code, 4 runs (256 to 257 atoms): 278 to 778 s each on 16 vCPUs (AMD EPYC, Intel Xeon, Intel Xeon 6975P-C).", "LAK stresses of the perfect crystal, for its volume, in our DFT code (4 atoms): 12 s on 8 vCPUs (Intel Xeon).", "LAK residual resistivity in our DFT code, 3 runs (256 to 257 atoms): 1,212 to 1,840 s each on 16 vCPUs (Intel Xeon, Intel Xeon 6975P-C).", "r²SCAN single point on the perfect supercell in our DFT code, 2 runs (64 to 256 atoms): 9 to 19 s each on 16 vCPUs (AMD EPYC).", "PBEsol single point on the perfect supercell in our DFT code (256 atoms): 16 s on 16 vCPUs (Intel Xeon).", "RPBE single point on the perfect supercell in our DFT code (256 atoms): 14 s on 16 vCPUs (AMD EPYC).", "r²SCAN stresses of the perfect crystal, for its volume, in our DFT code (4 atoms): 12 s on 8 vCPUs (Intel Xeon).", "LAK residual resistivity in our DFT code, in which at least one calculation stopped for want of memory: 387 s on 16 vCPUs (Intel Xeon).", "LAK residual resistivity in our DFT code (256 atoms): 55 s on one H100."]}